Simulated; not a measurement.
{"formula": "C12H12Cu2N8", "space_group": "P2_1/c", "property": "refractive index and optical absorption", "method": {"name": "r²SCAN+rVV10 by independent particles, moved to HSE06's gap, without excitons, local fields, phonons or spin–orbit coupling", "program": "dft", "known_error": "In our tests on 54 crystals with direct gaps over 1.2 eV, it missed the refractive index measured below the gap by 3% on average, while Abbe numbers were about a quarter too high, and absorption near the edge was often only half the measured."}, "notes": ["Local fields would lower the index and the absorption most for light polarised perpendicular to its layers. In our tests on four layered semiconductors, that index less the one within the layers was 0.2 to 0.6 too high, so a large birefringence may be half the real one, and a small one many times too small or of the wrong sign.", "The onsets share the error of HSE06's gap. In our tests on 80 compounds of Cu or Ag, HSE06 missed the measured gap by 0.35 eV on average, and was usually too narrow.", "Coordinates of k are in the reciprocal axes of the conventional cell.", "The remaining notes are on the crystal's structure and ground state.", "The gap in r²SCAN+rVV10 is typically 20 to 30% too narrow, by our tests."], "values": {"refractive_index_at_long_wavelengths": 1.87, "electronic_permittivity": 3.51, "refractive_index_at_589_nm": 1.97, "refractive_index_at_589_nm_by_polarisation": {"at 23° from a": 1.67, "along b": 2.06, "at 19° from c": 2.15}, "birefringence_at_long_wavelengths": 0.39, "birefringence_at_589_nm": 0.475, "abbe_number": 8.7, "onset_of_direct_absorption_at_1_per_μm_eV": 2.98, "onset_above_band_gap_eV": 0.02, "onset_of_direct_absorption_at_10_per_μm_eV": 3.04, "direct_absorption_at_589_nm_per_μm": 0, "efficiency_of_an_ideal_solar_cell_0.5_μm_thick_by_direct_absorption_percent": 4.6}, "structure": {"cell": {"a": 3.765, "b": 18.238, "c": 9.943, "beta": 94.16}, "sites": [["Cu", "4e", 0.1292, 0.137, 0.2881], ["C", "4e", 0.0928, 0.0074, 0.6337], ["C", "4e", 0.1673, 0.0625, 0.5425], ["C", "4e", 0.1867, 0.0162, 0.7812], ["C", "4e", 0.2035, 0.721, 0.617], ["C", "4e", 0.3493, 0.1318, 0.5881], ["C", "4e", 0.4871, 0.6525, 0.4677], ["N", "4e", 0.0723, 0.055, 0.4096], ["N", "4e", 0.0702, 0.7274, 0.1616], ["N", "4e", 0.3381, 0.6599, 0.5797], ["N", "4e", 0.3732, 0.1388, 0.1305], ["H", "4e", 0.0965, 0.069, 0.8175], ["H", "4e", 0.067, 0.5277, 0.3372], ["H", "4e", 0.1565, 0.173, 0.6165], ["H", "4e", 0.4746, 0.0137, 0.8043], ["H", "4e", 0.4941, 0.1549, 0.5068], ["H", "4e", 0.5327, 0.1226, 0.6763]], "relaxed_in": "r²SCAN+rVV10", "starting_structure": "a measured one from the Crystallography Open Database"}, "ground_state": {"method": "r²SCAN+rVV10", "program": "dft", "energy_above_hull_meV_per_atom": 226, "magnetic_order": "none"}, "notes_on_the_results": {"notes": ["Every transition is moved up by 1.13 eV, which makes the least direct gap 2.97 eV, as in HSE06. That is also its band gap.", "The transition across r²SCAN+rVV10's least direct gap, at the zone-boundary point k = (0.5, 0, 0), is forbidden or nearly so: its Kane energy 2|p|²/m is under 0.01 eV. The first transition at that point whose mean Kane energy is 1 eV or more lies 1.83 eV higher. But absorption is strong just above that gap, so the transition across the least direct gap doesn't describe the edge.", "Some polarisation reaches 1 per μm at 2.98 eV, and at 3.22 eV all of them do, a spread of 0.24 eV. The first polarisation lies along b and the last at 17° from a, 90° apart.", "Up to 10 eV, the mean ε₂, smoothed by 0.1 eV, has 6 peaks, of which the lowest in energy and the most prominent are 3.2 at 3.2 eV, 3.2 at 4.9 eV, 7.1 at 6.0 eV and 3.8 at 8.5 eV.", "Sunlight (AM1.5G) offers 2.1 mA/cm² above the band gap of 2.97 eV, of which a film 500 nm thick on a mirror, with no reflection at its front, absorbs 1.9. With only the radiative loss of a perfect absorber with that gap, a film's efficiency would be 4.6%.", "The remaining notes are on the crystal's structure and ground state.", "Its volume ends 6% smaller than in the measured structure from which it began. The calculation leaves out thermal and zero-point expansion."]}, "run_times": {"this_property": ["HSE06 single point with band energies (68 atoms, 12 k-points, bands at 5 k-points): 31 s on 32 vCPUs (AMD EPYC).", "r²SCAN+rVV10 single point with independent-particle optics (68 atoms, 24 k-points, 12-point k-mesh for the optics, 303 bands, k·p interpolation between the k-points): 44 s on 16 vCPUs (AMD EPYC).", "r²SCAN+rVV10 single point with independent-particle optics (68 atoms, 24 k-points, 1 k-point for the optics, 88 empty bands): 37 s on 16 vCPUs (AMD EPYC).", "Together these used 38 vCPU-minutes."]}}